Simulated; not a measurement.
{"material": "amorphous SiO₂/largely crystalline HfO₂ with an oxide layer of 75% P and 25% Zr", "family": "dipole layers between amorphous silica and largely crystalline hafnia", "design": {"dopant": "Zr", "codopant": "P", "share": 75}, "added_cations_1e14_per_cm2": {"P": 5.44, "Zr": 1.81}, "method": "Learned potentials made this structure. NEP89 quenched the two films, and PET-MAD relaxed them, and then, with every mass set to 25 u, melted the middle of the stack at 5000 K, held it at 3200 K for 4.5 ps, cooled it to 1400 K in 9 ps and then to 100 K, and relaxed it. r²SCAN at 500 eV (PAW, Γ point, dipole correction) then relaxed it for up to 12 steps, towards 0.12 eV/Å. Atoms tagged 0 stayed where the potentials put them, and those tagged 2 moved as one body. The undoped stacks' and crystalline oxides' values were calculated beforehand in the DFT code, with the same PAW files. A threshold shift is the vacuum step of a blank, which is the same stack with a layer of HfO₂, less this stack's. In trials with P alone, no chain of bonds joined the silica to the hafnia in 3 of 16 cells. The shift of such a cell is that of two separate faces with the oxide between them, and not of a bonded gate stack.", "check_against_measurements": "This method missed its check: for six elements, differences between mean shifts were 0.32 V off, where 0.25 was allowed and predicting no change gives 0.44. That supports a large change's direction, and not its size. The other quantities are unchecked. No measured shift was compared for P. No measured shift was compared for Zr.", "limits": "There is no silicon channel, gate metal or fixed charge, and the layer was put at the interface by hand. The potentials have no explicit long-range electrostatics. PET-MAD's energies favour large dipoles more than r²SCAN's do, so it probably exaggerates differences between layers. The slab's free faces can set its gap. The melt's height is fixed by an assumed volume for each oxide, which the added thickness mostly repeats.", "note": "This is one small glass. Its step scatters from glass to glass by 0.6 to 1.2 V, depending on the layer, so only the mean of many is a prediction. A state's shares are as the DFT code divides it among the atoms, and another division would give other shares.", "zero_of_the_shifts": "The blank only adds HfO₂ to HfO₂, which should shift nothing, yet its vacuum step lies 0.26 ± 0.05 V from that of the stack with no layer, for an unknown cause. So the zero of these shifts is unsure by about that much, and those from the blank were mostly more negative than the measured ones.", "threshold_shift_of_all_cells_V": {"mean": -0.471, "standard_error": 0.108, "cells": 128, "mean_from_the_stack_with_no_layer": -0.206}, "r2SCAN": {"vacuum_step_hafnia_less_silica_eV": -1.135, "slab_gap_eV": 3.791, "highest_filled_state_shares": {"O": 0.94, "Si": 0.0, "Hf": 0.06, "P": 0.0, "Zr": 0.0}, "lowest_empty_state_shares": {"O": 0.45, "Si": 0.0, "Hf": 0.55, "P": 0.0, "Zr": 0.0}, "threshold_shift_V": -0.01, "largest_force_left_eV_per_angstrom": 0.248, "dopants": {"P": {"effective_coordination_number": 3.92, "oxygen_bond_angstrom": 1.533, "share_of_its_oxygens_on_Si": 0.09, "share_of_its_oxygens_on_Hf": 0.55}, "Zr": {"effective_coordination_number": 5.09, "oxygen_bond_angstrom": 2.047, "share_of_its_oxygens_on_Si": 0.0, "share_of_its_oxygens_on_Hf": 0.3}}, "Si_O_Si_bridges": 47, "oxygens_on_one_Si": 2, "O_O_bonds": 0}, "structure_from_the_learned_potentials": {"cell_angstrom": [10.5, 10.5, 30.0], "elements": "O O O O O O O O O Si O O Si Si O Si Si Si O O O O O O O Si O O O O O Si O O O O O O O O O O Si Si Si O Si O O O Si O O O Si Si O O Si Si Si O Si O Si Si O O Si O Si Si O Hf O O Hf Hf Hf O O Hf Hf O O O O Hf O O O O Hf Hf Hf Hf Hf O O O O Hf Hf O O O Hf O Hf O O O Hf Hf O O Hf O O Hf O Hf O O O Hf Hf O O O O O O Hf O O O O O O O O O O O O P O P O O O Zr P O O O O P O P P O O O O O O O Zr O", "tags": "011011101101010001010010001001110010000111001101111111010001000001001111211122121221111211221111112221122222122211212222221212211111221222121111111111111111111111111111111", "positions_angstrom": [[2.528, 2.356, 7.759], [2.645, 8.196, 11.046], [9.533, 0.487, 10.507], [9.384, 2.866, 5.486], [2.65, 2.622, 12.266], [0.546, 4.234, 11.763], [9.637, 9.581, 12.688], [5.701, 1.542, 8.144], [4.19, 1.937, 10.265], [2.411, 8.633, 9.485], [9.777, 0.232, 5.756], [9.837, 6.686, 12.193], [1.121, 2.605, 8.533], [9.517, 0.636, 12.134], [4.651, 5.591, 5.216], [5.046, 5.304, 8.371], [5.757, 1.38, 6.531], [10.061, 9.709, 9.674], [10.267, 6.33, 7.572], [8.174, 1.426, 12.614], [6.161, 8.542, 7.874], [0.676, 4.146, 8.376], [4.76, 8.389, 12.668], [8.3, 8.687, 6.204], [2.06, 7.514, 8.357], [2.782, 2.344, 6.14], [3.443, 0.109, 12.013], [6.246, 7.569, 5.431], [6.214, 5.723, 7.339], [9.448, 8.398, 10.409], [1.193, 9.7, 9.544], [9.718, 5.17, 11.562], [2.756, 3.814, 5.452], [6.211, 10.37, 6.057], [6.775, 2.051, 10.493], [10.495, 1.789, 7.692], [9.468, 9.701, 8.21], [2.093, 6.323, 6.047], [4.251, 1.66, 5.918], [3.888, 9.157, 9.035], [1.204, 2.265, 10.098], [6.097, 8.382, 10.387], [6.706, 8.83, 6.377], [8.045, 3.649, 6.073], [3.288, 9.026, 12.293], [5.297, 1.996, 12.637], [3.29, 5.213, 6.035], [7.562, 8.01, 12.432], [0.255, 1.621, 12.489], [4.723, 6.638, 9.208], [3.89, 1.67, 11.842], [5.51, 4.017, 9.235], [6.375, 10.312, 11.988], [8.582, 4.426, 12.527], [1.117, 7.121, 7.086], [6.683, 1.384, 11.978], [1.428, 1.684, 5.492], [7.371, 4.934, 5.244], [9.78, 4.975, 8.338], [1.142, 2.714, 11.666], [6.162, 5.963, 5.733], [6.855, 2.518, 6.096], [9.676, 9.382, 6.64], [8.59, 4.231, 7.512], [10.389, 1.69, 6.06], [5.202, 8.189, 9.092], [3.717, 4.89, 7.565], [0.492, 8.458, 6.394], [6.199, 8.735, 11.935], [9.358, 5.197, 9.944], [5.538, 2.41, 9.496], [9.131, 8.159, 11.991], [3.579, 9.141, 24.784], [10.291, 4.794, 16.616], [7.571, 3.32, 14.664], [4.852, 6.062, 18.964], [1.83, 2.741, 24.353], [1.831, 7.99, 24.351], [10.208, 1.519, 17.932], [7.082, 6.7, 24.72], [1.808, 1.004, 18.576], [3.579, 5.326, 23.253], [5.33, 7.989, 24.352], [6.372, 10.079, 16.189], [8.913, 7.875, 19.112], [0.556, 10.387, 16.7], [7.054, 5.804, 20.922], [0.084, 0.076, 23.253], [0.652, 9.832, 20.987], [6.503, 8.501, 20.684], [0.078, 3.891, 24.777], [5.329, 9.456, 22.964], [0.895, 4.12, 19.916], [4.605, 2.64, 20.956], [9.989, 8.516, 17.305], [1.742, 1.032, 20.551], [2.31, 9.927, 17.432], [9.416, 4.168, 20.513], [0.081, 6.702, 24.72], [3.581, 1.451, 24.726], [1.831, 4.205, 22.962], [7.563, 9.57, 19.432], [5.3, 7.06, 20.711], [8.832, 9.46, 22.96], [1.832, 1.478, 22.772], [8.833, 6.731, 22.766], [8.83, 2.739, 24.346], [0.081, 9.143, 24.778], [8.347, 2.278, 20.624], [7.077, 3.89, 24.773], [5.327, 1.477, 22.766], [7.081, 1.45, 24.717], [8.68, 5.938, 19.752], [1.459, 7.956, 20.561], [5.33, 6.728, 22.768], [9.173, 5.19, 14.901], [5.328, 2.74, 24.347], [8.83, 4.208, 22.958], [8.836, 1.48, 22.764], [0.08, 5.325, 23.251], [1.833, 6.727, 22.768], [7.08, 0.073, 23.251], [0.327, 6.202, 20.485], [3.58, 3.892, 24.779], [3.39, 7.864, 20.722], [7.079, 5.325, 23.251], [3.58, 0.074, 23.257], [8.54, 4.931, 17.973], [8.245, 8.427, 16.21], [1.419, 8.581, 18.621], [4.055, 4.965, 21.029], [2.366, 2.992, 20.669], [1.833, 9.454, 22.96], [8.832, 7.992, 24.348], [10.439, 1.936, 20.1], [3.58, 6.7, 24.723], [0.08, 1.45, 24.723], [5.328, 4.206, 22.957], [3.712, 0.76, 21.03], [7.081, 9.141, 24.777], [0.054, 6.592, 17.275], [6.197, 4.743, 16.637], [8.271, 2.207, 18.621], [9.168, 10.257, 18.292], [7.632, 0.376, 20.95], [5.988, 1.944, 16.714], [8.052, 4.602, 14.017], [4.418, 3.539, 19.069], [2.687, 5.417, 15.139], [5.902, 7.722, 15.581], [6.454, 8.33, 17.971], [3.478, 5.978, 16.31], [7.556, 3.28, 16.932], [5.61, 0.572, 17.201], [6.512, 2.936, 20.787], [3.771, 4.864, 14.21], [2.157, 8.924, 13.479], [6.089, 0.323, 18.614], [1.732, 8.157, 14.772], [9.471, 2.72, 16.429], [3.912, 4.948, 19.411], [6.758, 8.552, 16.514], [1.52, 4.521, 15.473], [6.867, 5.575, 13.891], [0.603, 3.571, 18.087], [0.298, 8.284, 15.149], [2.056, 6.668, 14.34], [2.467, 5.261, 19.085], [2.684, 8.622, 15.863], [5.392, 5.762, 15.314], [4.127, 0.296, 17.057]]}, "structure_after_r2SCAN": {"cell_angstrom": [10.5, 10.5, 30.0], "elements": "O O O O O O O O O Si O O Si Si O Si Si Si O O O O O O O Si O O O O O Si O O O O O O O O O O Si Si Si O Si O O O Si O O O Si Si O O Si Si Si O Si O Si Si O O Si O Si Si O Hf O O Hf Hf Hf O O Hf Hf O O O O Hf O O O O Hf Hf Hf Hf Hf O O O O Hf Hf O O O Hf O Hf O O O Hf Hf O O Hf O O Hf O Hf O O O Hf Hf O O O O O O Hf O O O O O O O O O O O O P O P O O O Zr P O O O O P O P P O O O O O O O Zr O", "tags": "011011101101010001010010001001110010000111001101111111010001000001001111211122121221111211221111112221122222122211212222221212211111221222121111111111111111111111111111111", "positions_angstrom": [[2.528, 2.356, 7.759], [2.711, 8.201, 11.001], [9.574, 0.499, 10.505], [9.384, 2.866, 5.486], [2.706, 2.623, 12.268], [0.683, 4.277, 11.689], [9.707, 9.591, 12.69], [5.701, 1.542, 8.144], [4.233, 1.955, 10.264], [2.436, 8.649, 9.454], [9.777, 0.232, 5.756], [9.935, 6.709, 12.169], [1.121, 2.605, 8.533], [9.571, 0.651, 12.131], [4.651, 5.591, 5.216], [5.046, 5.304, 8.371], [5.757, 1.38, 6.531], [10.094, 9.727, 9.662], [10.267, 6.33, 7.572], [8.212, 1.409, 12.603], [6.161, 8.542, 7.874], [0.676, 4.146, 8.376], [4.832, 8.429, 12.649], [8.3, 8.687, 6.204], [2.06, 7.514, 8.357], [2.782, 2.344, 6.14], [3.47, 0.116, 11.971], [6.246, 7.569, 5.431], [6.214, 5.723, 7.339], [9.502, 8.414, 10.402], [1.224, 9.722, 9.52], [9.844, 5.199, 11.52], [2.756, 3.814, 5.452], [6.211, 10.37, 6.057], [6.823, 2.088, 10.474], [10.495, 1.789, 7.692], [9.468, 9.701, 8.21], [2.093, 6.323, 6.047], [4.251, 1.66, 5.918], [3.91, 9.174, 8.996], [1.241, 2.248, 10.091], [6.123, 8.312, 10.369], [6.706, 8.83, 6.377], [8.045, 3.649, 6.073], [3.362, 9.034, 12.236], [5.354, 1.942, 12.63], [3.29, 5.213, 6.035], [7.629, 8.016, 12.412], [0.29, 1.664, 12.48], [4.697, 6.639, 9.19], [3.941, 1.672, 11.832], [5.528, 4.027, 9.228], [6.456, 10.303, 11.851], [8.763, 4.411, 12.486], [1.117, 7.121, 7.086], [6.739, 1.375, 11.936], [1.428, 1.684, 5.492], [7.371, 4.934, 5.244], [9.78, 4.975, 8.338], [1.206, 2.728, 11.647], [6.162, 5.963, 5.733], [6.855, 2.518, 6.096], [9.676, 9.382, 6.64], [8.59, 4.231, 7.512], [10.389, 1.69, 6.06], [5.204, 8.178, 9.083], [3.717, 4.89, 7.565], [0.492, 8.458, 6.394], [6.265, 8.729, 11.894], [9.39, 5.22, 9.936], [5.572, 2.424, 9.488], [9.202, 8.171, 11.98], [4.404, 9.507, 24.556], [10.758, 4.734, 16.511], [8.039, 3.252, 14.641], [5.542, 6.219, 18.63], [2.654, 3.106, 24.126], [2.655, 8.356, 24.123], [10.94, 1.498, 17.727], [7.906, 7.066, 24.492], [2.571, 1.0, 18.317], [4.404, 5.692, 23.025], [6.155, 8.355, 24.124], [7.216, 9.793, 16.357], [9.756, 8.018, 19.26], [1.228, 10.36, 16.492], [7.841, 5.987, 20.637], [0.908, 0.442, 23.025], [1.635, 9.835, 20.618], [7.386, 8.679, 20.803], [0.902, 4.257, 24.549], [6.153, 9.822, 22.736], [1.657, 4.25, 19.689], [5.39, 2.888, 20.726], [10.693, 8.427, 17.416], [2.571, 1.136, 20.279], [2.974, 9.864, 17.191], [10.135, 4.244, 20.173], [0.905, 7.068, 24.492], [4.406, 1.817, 24.498], [2.655, 4.571, 22.734], [8.395, 9.682, 19.511], [6.201, 7.262, 20.382], [9.657, 9.826, 22.732], [2.657, 1.844, 22.544], [9.658, 7.097, 22.538], [9.654, 3.104, 24.119], [0.906, 9.509, 24.55], [9.126, 2.45, 20.408], [7.902, 4.255, 24.545], [6.151, 1.843, 22.538], [7.906, 1.816, 24.489], [9.465, 5.982, 19.417], [2.317, 7.943, 20.369], [6.154, 7.094, 22.54], [9.596, 5.172, 14.802], [6.153, 3.105, 24.119], [9.654, 4.574, 22.731], [9.66, 1.846, 22.536], [0.904, 5.691, 23.024], [2.657, 7.093, 22.54], [7.905, 0.439, 23.023], [1.122, 6.175, 20.596], [4.405, 4.258, 24.551], [4.242, 7.976, 20.424], [7.904, 5.691, 23.024], [4.405, 0.44, 23.029], [8.978, 4.788, 17.735], [8.906, 8.002, 16.398], [2.147, 8.468, 18.333], [4.865, 5.196, 20.78], [3.107, 3.139, 20.396], [2.658, 9.82, 22.732], [9.656, 8.358, 24.12], [11.199, 1.937, 19.923], [4.404, 7.066, 24.496], [0.905, 1.816, 24.495], [6.152, 4.572, 22.729], [4.536, 0.997, 20.827], [7.905, 9.507, 24.549], [0.464, 6.328, 17.74], [6.571, 4.404, 16.639], [9.012, 2.087, 18.444], [9.914, 10.217, 18.139], [8.373, 0.609, 20.876], [6.668, 1.66, 16.596], [8.412, 4.582, 14.02], [5.05, 3.729, 18.833], [3.143, 5.323, 14.962], [6.456, 7.485, 15.95], [7.241, 8.169, 18.265], [3.796, 5.869, 16.229], [8.116, 3.12, 16.822], [6.354, 0.334, 17.219], [7.27, 3.128, 20.403], [4.278, 4.69, 14.183], [2.225, 8.874, 13.42], [6.799, 0.242, 18.659], [2.279, 8.016, 14.715], [10.112, 2.71, 16.261], [4.622, 5.153, 19.189], [7.46, 8.265, 16.755], [1.871, 4.554, 15.185], [7.204, 5.529, 14.006], [1.295, 3.58, 17.874], [0.968, 7.839, 15.427], [2.728, 6.63, 14.097], [3.152, 5.499, 18.96], [3.378, 8.613, 15.575], [5.792, 5.606, 15.494], [4.907, -0.053, 17.047]]}, "run_times": ["melt and quench of 2 cells with the learned potential PET-MAD, 64 runs (171 atoms): 2,041 to 5,690 s each on 4 vCPUs (AMD EPYC, Intel Xeon).", "r²SCAN relaxation, 128 runs (171 atoms): 149 to 889 s each on 16 vCPUs (AMD EPYC, Intel Xeon).", "HSE06 single point, 4 runs (171 atoms): 454 to 640 s each on 16 vCPUs (AMD EPYC, Intel Xeon)."]}